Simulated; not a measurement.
{"formula": "MgPdZn", "space_group": "Imma", "property": "plasma frequency and Fermi velocity", "method": {"name": "r²SCAN", "program": "The DFT code and BoltzTraP2 26.3.1", "known_error": "In our tests on 28 metals, its plasma frequencies missed the measured ones by 13% in the median and were mostly too high, most of all in the magnets Fe and FeSn, at 1.7 and 2.6 times the measured."}, "notes": ["BoltzTraP2 interpolated the bands from 6859 irreducible k-points. The sums over the Fermi surface are at 300 K, without spin–orbit coupling. The plasma frequency is Drude's, unscreened. All electrons are taken to have one mean free path λ, which isn't calculated. Correlations that make electrons heavier are left out."], "structure": {"cell": {"a": 4.97, "b": 5.517, "c": 7.051}, "sites": [["Mg", "4e", 0, 0.25, 0.6312], ["Pd", "4a", 0, 0, 0], ["Zn", "4c", 0.25, 0.25, 0.25]], "relaxed_in": "r²SCAN", "starting_structure": "a calculated one from the Alexandria database"}, "values": {"plasma_frequency_eV": 6.03, "rms_fermi_velocity_1e5_m_per_s": 8.7, "resistivity_times_mean_free_path_1e-16_ohm_m2": 12.6, "lowest_plasma_frequency_eV": 4.11, "highest_plasma_frequency_eV": 7.29, "resistivity_times_mean_free_path_along_best_axis_1e-16_ohm_m2": 8.77, "resistivity_times_mean_free_path_along_worst_axis_1e-16_ohm_m2": 26.8}, "ground_state": {"method": "r²SCAN", "program": "dft", "energy_above_hull_meV_per_atom": 11, "magnetic_order": "none"}, "notes_on_the_results": {"notes": ["The plasma frequency is 7.29 eV along c, 6.25 along a and 4.11 along b, with a root mean square of 6.03. On their own k-mesh, these sums have 0.30 states per eV and atom at the Fermi level.", "The resistivity times λ is 8.77 × 10⁻¹⁶ Ω m² along c, 11.4 along a and 26.8 along b, with a harmonic mean of 12.6."]}, "run_times": {"this_property": ["r²SCAN single point with band energies (6 atoms, 8×8×8 k-mesh, bands at 140 k-points): 13 s on 4 vCPUs (AMD EPYC).", "r²SCAN single point with band energies, 11 runs (6 atoms, 8×8×8 k-mesh): from 8 s (bands at 320 k-points) to 17 s (bands at 2,287 k-points) on 16 vCPUs (AMD EPYC), summing to 2.3 min.", "BoltzTraP2, band interpolation and Boltzmann transport, 4 runs (6 atoms, 4 bands): from 9 s (140 irreducible k-points) to 36 s (2,471 irreducible k-points) on 4 vCPUs (AMD EPYC), summing to 65 s.", "BoltzTraP2, band interpolation and Boltzmann transport (6 atoms, 4 bands, 6,859 irreducible k-points): 2.7 min on 32 vCPUs (AMD EPYC).", "Together these used 2.1 vCPU-hours."]}}